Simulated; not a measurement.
{"formula": "Li3N", "space_group": "P6/mmm", "property": "how the gap and the moments change with volume and pressure", "method": {"name": "a calculation under pressure, starting from the crystal as relaxed in rVV10", "program": "VASP 6.6.1", "run_in": "rVV10", "as_run": ["VASP calculated the response to pressure, in rVV10."], "in_general": "The crystal is held at 2% less and more volume, or 1% if its gap is narrow, with its shape and atoms relaxed, in the ground state's own method and magnetic order. The gap is that method's own, and not a hybrid's. No slope counts where the two sides differ widely, as when another band edge or spin state takes over. Our DFT code or VASP gives each cell's forces, stress, moments and levels. Our DFT code relaxes the atoms, and our own scripts do so for VASP, whose stress they correct for its cutoff. They also choose the cells and take differences."}, "structure": {"cell": {"a": 3.631, "c": 3.859}, "sites": [["Li", "1a", 0, 0, 0], ["Li", "2d", "1/3", "2/3", 0.5], ["N", "1b", 0, 0, 0.5]], "relaxed_in": "rVV10", "starting_structure": "a measured one from the Crystallography Open Database"}, "values": {"gap's_slope_with_the_logarithm_of_the_volume_in_eV": -2.67, "gap's_slope_with_pressure_in_meV_per_GPa": 49.4, "least_direct_gap's_slope_with_the_logarithm_of_the_volume_in_eV": -2.91, "growth_of_the_moments_for_1%_more_volume_in_%": null, "bulk_modulus_under_hydrostatic_pressure_in_GPa": 54}, "notes_on_the_results": {"notes": ["VASP calculated the response to pressure, in rVV10.", "Under pressure: with 2% less and more volume (steps of 0.02 in ln V), and the shape and atoms relaxed, the pressure changes by +1.12 and −1.04 GPa, which is a bulk modulus of 54.0 GPa. Each 1% of volume changes a by 0.33% and c by 0.34%.", "The rVV10 gap changes by +54 meV when squeezed and by −53 meV when stretched, so dE/d ln V is −2.67 eV and dE/dP is 49.4 meV per GPa.", "The least direct gap changes by +58 meV when squeezed and by −58 meV when stretched, so its dE/d ln V is −2.91 eV and its dE/dP is 53.9 meV per GPa."]}, "run_times": {"this_calculation": ["The learned potential PET-OMat, finite-difference Hessian to precondition DFT's relaxation, 5 runs (4 atoms): 1 s each on 4 vCPUs (Intel Xeon), summing to 5 s.", "VASP, rVV10 relaxation in a fixed cell, 5 runs (4 atoms, 10×10×10 k-mesh, 1 step): 14 to 19 s each on 16 vCPUs, summing to 83 s.", "VASP, rVV10 single point with band energies, 3 runs (4 atoms, 294 k-points, bands at 58 k-points): 14 to 18 s each on 16 vCPUs, summing to 49 s.", "Together these used 36 vCPU-minutes."]}}